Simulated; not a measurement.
{"formula": "Sr3Cu2Sc2O5Se2", "space_group": "I4/mmm", "property": "band gap under pressure", "method": {"name": "r²SCAN, from cells of slightly less and more volume with the shape and atoms relaxed, at 0 K", "program": "dft", "known_error": "In our tests of r²SCAN on nine mostly stiff crystals without moments, the gap's dE/d ln V was on average 1.0 eV from the measured one and its dE/dP 7 meV per GPa, though a soft crystal's error per GPa can be many times that."}, "notes": ["The remaining notes are on the crystal's structure and ground state.", "r²SCAN binds monovalent Cu in oxides too weakly against divalent Cu and the metal, by about 0.1 eV for each Cu atom in our test against measurement. So it makes Cu₂O unstable against CuO and Cu, though the real one is stable.", "r²SCAN puts Cu's and Ag's filled d levels too high, so such a compound's gap is typically 0.8 to 1.5 eV too narrow, and can close."], "caution": "Some of these results are doubtful; see the notes after them.", "structure": {"cell": {"a": 4.1, "c": 26.681}, "sites": [["Sr", "2a", 0, 0, 0], ["Sr", "4e", 0, 0, 0.1399], ["Cu", "4d", 0, 0.5, 0.25], ["Sc", "4e", 0, 0, 0.4261], ["O", "2b", 0, 0, 0.5], ["O", "8g", 0, 0.5, 0.0834], ["Se", "4e", 0, 0, 0.3045]], "relaxed_in": "r²SCAN", "starting_structure": "a calculated one from the Open Quantum Materials Database"}, "values": {"gap_slope_with_pressure_meV_per_GPa": 74.5, "gap_slope_with_log_volume_eV": -6.76, "least_direct_gap_slope_with_log_volume_eV": -6.76, "hydrostatic_bulk_modulus_GPa": 90.7}, "ground_state": {"method": "r²SCAN", "program": "dft", "energy_above_hull_meV_per_atom": 9, "band_gap_eV": 2.01, "magnetic_order": "none"}, "notes_on_the_results": {"notes": ["With 2% less and more volume (steps of 0.02 in ln V), and the shape and atoms relaxed, the pressure changes by +1.90 and −1.73 GPa, which is a bulk modulus of 90.7 GPa. Each 1% of volume changes a by 0.21% and c by 0.59%.", "The r²SCAN gap changes by +136 meV when squeezed and by −134 meV when stretched, so dE/d ln V is −6.76 eV and dE/dP is 74.5 meV per GPa.", "The gap stays direct, so the least direct gap has nearly the same slope.", "Its elastic constants didn't settle whether the structure is mechanically stable, and these results are for it with its symmetry kept."]}, "run_times": {"this_property": ["r²SCAN relaxation in a fixed cell, 5 runs (14 atoms, 243 k-points): from 8 s (2 steps) to 18 s (4 steps) on 16 vCPUs (AMD EPYC), summing to 67 s.", "r²SCAN single point with band energies, 3 runs (14 atoms, 49 k-points, bands at 26 k-points): 12 to 13 s each on 4 vCPUs (AMD EPYC), summing to 37 s.", "Together these used 20 vCPU-minutes."]}}